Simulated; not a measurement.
{"formula": "Li5AlS4", "space_group": "Pmmn", "property": "refractive index and optical absorption", "method": {"name": "r²SCAN by independent particles, moved to HSE06's gap, without excitons, local fields, phonons or spin–orbit coupling", "program": "dft", "known_error": "In our tests on 54 crystals with direct gaps over 1.2 eV, it missed the refractive index measured below the gap by 3% on average, while Abbe numbers were about a quarter too high, and absorption near the edge was often only half the measured."}, "notes": ["The remaining notes are on the crystal's structure and ground state.", "The gap in r²SCAN is typically 20 to 30% too narrow, by our tests."], "values": {"refractive_index_at_long_wavelengths": 1.95, "electronic_permittivity": 3.79, "refractive_index_at_589_nm": 2.0, "refractive_index_at_589_nm_by_polarisation": {"along a": 1.99, "along b": 2.02, "along c": 1.98}, "birefringence_at_long_wavelengths": 0.033, "birefringence_at_589_nm": 0.038, "abbe_number": 27, "onset_of_direct_absorption_at_1_per_μm_eV": 5.04, "onset_above_band_gap_eV": 0.34, "onset_of_direct_absorption_at_10_per_μm_eV": 5.54, "direct_absorption_at_589_nm_per_μm": 0, "efficiency_of_an_ideal_solar_cell_0.5_μm_thick_by_direct_absorption_percent": 0.0}, "structure": {"origin_choice": 2, "cell": {"a": 7.789, "b": 7.933, "c": 5.795}, "sites": [["Li", "2a", 0.25, 0.25, 0.201], ["Li", "8g", 0.0093, 0.5402, 0.2531], ["Al", "2b", 0.25, 0.75, 0.7692], ["S", "4e", 0.25, 0.5121, 0.9817], ["S", "4f", 0.5064, 0.25, 0.4404]], "relaxed_in": "r²SCAN", "starting_structure": "a guess, made by putting other elements into another crystal's structure, and relaxing or resizing it with learned potentials"}, "ground_state": {"method": "r²SCAN", "program": "dft", "energy_above_hull_meV_per_atom": 0, "magnetic_order": "none"}, "notes_on_the_results": {"notes": ["Every transition is moved up by 0.51 eV, which makes the least direct gap 4.70 eV, as in HSE06. That is also its band gap.", "The transition across r²SCAN's least direct gap, at Γ, is weak: its Kane energy 2|p|²/m is 0.09 eV, as a mean over polarisations (0.28 along a, 0.00 along b and 0.00 along c). The first transition at that point whose mean Kane energy is 1 eV or more lies 0.32 eV higher.", "Direct absorption that is under 1 per μm, but can still matter in a thick piece, begins at the least direct gap of 4.70 eV.", "Some polarisation reaches 1 per μm at 5.02 eV, and at 5.29 eV all of them do, a spread of 0.27 eV. By axis, it is first reached at 5.29 eV along a, 5.02 eV along b and 5.06 eV along c.", "Up to 12 eV, the mean ε₂, smoothed by 0.1 eV, has a peak of 9.2 at 8.5 eV.", "The onsets share the error of HSE06's gap. In our tests on crystals other than halides to which it gave 4 to 6 eV, HSE06 missed 14 measured band gaps by 0.4 eV on average, nearly always too narrow, and 28 edges of absorption by as much, either way."]}, "run_times": {"this_property": ["HSE06 single point (20 atoms, 16 k-points): 14 s on 16 vCPUs (Intel Xeon).", "r²SCAN single point with independent-particle optics (20 atoms, 48 k-points, 24-point k-mesh for the optics, 113 bands, k·p interpolation between the k-points): 74 s on 4 vCPUs (Intel Xeon).", "r²SCAN single point with independent-particle optics (20 atoms, 48 k-points, 1 k-point for the optics, 39 empty bands): 20 s on 4 vCPUs (Intel Xeon).", "Together these used 10 vCPU-minutes."]}}